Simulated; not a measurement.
{"formula": "AgIn2AsTe2", "space_group": "I-4m2", "property": "lattice thermal conductivity", "of": {"temperature_K": 300}, "method": {"name": "the phonons' Boltzmann equation with three-phonon, four-phonon and isotope scattering, and wave-like tunnelling between branches, on forces from r²SCAN+rVV10", "program": "The DFT code, phono3py 4.13 and FourPhonon 1.3, with our own scripts for the force constants", "known_error": "In our test of r²SCAN near 300 K on 7 crystals with such strongly damped phonons, it was typically a factor of 1.4 from the measured value, and mostly too low."}, "notes": ["The crystal is taken as perfectly ordered, and any mixing of its elements on one kind of site, as in a solid solution, would usually lower the conductivity, and greatly if their masses differ widely.", "The conductivity is a mean over directions, for the perfect lattice as it is at 0 K, whether or not that survives to this temperature.", "The force constants were fitted to the forces in 156 randomly displaced supercells, without the long-range forces of Born charges, for which the crystal's gap in r²SCAN+rVV10 is too narrow.", "The strongest bonds set the cubic forces' share, which says little of a loosely held atom.", "The carriers' medians are weighted by the heat that each mode carries, and that of the free path needn't be the product of the other two. These medians follow whichever modes still carry the heat, so more scattering can raise them.", "Branches are counted from the lowest at each wavevector.", "The phonons' mesh has 1,734 wavevectors, and a listed mode's share of the heat is that of all its equivalent wavevectors together. The modes nearest Γ also stand for the longer waves that the mesh misses, so their shares, and those of the lowest frequencies, depend on the mesh. The four-phonon rates are sampled at random, so the lifetime and share of a mode that is scattered mostly that way can be far off.", "Tunnelling between branches is in the conductivity, and is left out of the shares of the heat and of the medians.", "The grains' walls are taken to scatter every phonon. The values by axis within one grain have the bulk crystal's tunnelling.", "Wavevectors q are in the reciprocal axes of the conventional cell.", "The values leave out spin–orbit coupling.", "The remaining notes are on the crystal's structure and ground state.", "r²SCAN+rVV10 puts Cu's and Ag's filled d levels too high, so such a compound's gap is typically 0.6 to 1.1 eV too narrow, and can close.", "With spin–orbit coupling a gap in r²SCAN+rVV10 is usually too narrow, so it needn't be nearer the real one than the gap without."], "caution": "Some of these results are doubtful; see the notes after them.", "values": {"conductivity_W_per_m_K": 2.0, "conductivity_by_axis_W_per_m_K": {"a": 2.4, "b": 2.4, "c": 1.3}, "isotopically_pure_conductivity_W_per_m_K": 2.0, "conductivity_in_100_nm_grains_W_per_m_K": 1.4, "conductivity_by_axis_within_one_100_nm_grain_W_per_m_K": {"a": 1.7, "b": 1.7, "c": 0.75}, "frequency_below_which_heat_is_carried_in_100_nm_grains_cm-1": {"50%": 40, "90%": 89}, "percent_of_heat_by_the_lowest_three_branches_in_100_nm_grains": 45, "lattice_thermal_diffusivity_mm2_per_s": 1.6, "isochoric_heat_capacity_MJ_per_m3_K": 1.27, "heat_carriers": {"median_free_path_nm": 20, "median_speed_km_per_s": 1.4, "median_lifetime_ps": 14, "percent_of_heat_capacity_that_carries_half_the_heat": 1.9}, "frequency_below_which_heat_is_carried_cm-1": {"50%": 31, "90%": 78}, "percent_of_heat_by_frequency_cm-1": {"0 to 10": 8, "10 to 20": 28, "20 to 30": 12, "30 to 40": 16, "40 to 50": 13, "50 to 60": 7, "60 to 70": 4, "70 to 80": 4, "80 to 90": 3, "90 to 100": 2, "over 100": 4}, "percent_of_heat_by_branch": {"1": 19, "2": 24, "3": 16, "4": 10, "5": 8, "6": 5, "7 to 18": 18}, "modes_that_carry_the_most_heat": [{"branch": 2, "at": "q = (1/17, 0, 0)", "equivalent_wavevectors": 4, "frequency_cm-1": 8, "speed_km_per_s": 1.9, "lifetime_ps": 290, "percent_of_heat": 4.3}, {"branch": 1, "at": "q = (1/17, 0, 0)", "equivalent_wavevectors": 4, "frequency_cm-1": 6, "speed_km_per_s": 1.2, "lifetime_ps": 500, "percent_of_heat": 3.2}, {"branch": 3, "at": "q = (1/17, 0, 0)", "equivalent_wavevectors": 4, "frequency_cm-1": 16, "speed_km_per_s": 3.4, "lifetime_ps": 57, "percent_of_heat": 2.8}, {"branch": 1, "at": "q = (1/17, 0, 1/3)", "equivalent_wavevectors": 8, "frequency_cm-1": 10, "speed_km_per_s": 1.4, "lifetime_ps": 150, "percent_of_heat": 2.7}, {"branch": 3, "at": "q = (0, 0, 1/3)", "equivalent_wavevectors": 2, "frequency_cm-1": 19, "speed_km_per_s": 3.3, "lifetime_ps": 81, "percent_of_heat": 2.6}, {"branch": 1, "at": "q = (2/17, 1/17, 1/3)", "equivalent_wavevectors": 16, "frequency_cm-1": 16, "speed_km_per_s": 1.6, "lifetime_ps": 66, "percent_of_heat": 2.0}, {"branch": 2, "at": "q = (1/17, 0, 1/3)", "equivalent_wavevectors": 8, "frequency_cm-1": 11, "speed_km_per_s": 1.4, "lifetime_ps": 110, "percent_of_heat": 2.0}, {"branch": 1, "at": "q = (1/17, 1/17, 1/3)", "equivalent_wavevectors": 8, "frequency_cm-1": 10, "speed_km_per_s": 1.2, "lifetime_ps": 160, "percent_of_heat": 1.8}], "heat_capacity_weighted_anharmonic_linewidth_percent_of_frequency": 4.7, "cubic_forces_at_classical_thermal_displacements_percent_of_harmonic": 22, "four_phonon_percent_of_heat_carrying_phonons_scattering": 29, "tunnelling_percent_of_conductivity": 4}, "structure": {"cell": {"a": 4.424, "c": 19.355}, "sites": [["Ag", "2a", 0, 0, 0], ["In", "4e", 0, 0, 0.326], ["As", "2c", 0, 0.5, 0.25], ["Te", "4f", 0, 0.5, 0.585]], "relaxed_in": "r²SCAN+rVV10", "starting_structure": "a calculated one, made by putting other elements into a structure from the Materials Project or the Crystallography Open Database and relaxing it with the learned potential PET-OMat"}, "ground_state": {"method": "r²SCAN+rVV10", "program": "dft", "energy_above_hull_meV_per_atom": 12, "magnetic_order": "none"}, "notes_on_the_results": {"notes": ["The conductivity would be 45% higher without four-phonon scattering, and 2% lower in the relaxation-time approximation.", "Our own correction for the longest sound waves, which phono3py's mesh samples poorly, gives 10% of the conductivity.", "Tunnelling isn't calculated again for the mean values without four-phonon scattering, with one isotope of each element and in grains, but is held at 0.08 W/(m K).", "By the fitted force constants, the lowest optical mode at Γ is 26 cm⁻¹, moving the atoms mostly perpendicular to c, with 39% of its kinetic energy on Ag, 33% on Te and 21% on In; and the lowest mode of the waves that double the cell, at q = (1/2, 0, 1/2), is 19 cm⁻¹, moving the atoms mostly perpendicular to c, with 54% of its kinetic energy on Ag and 45% on Te. Under 40 cm⁻¹ the fit can be off by tens of cm⁻¹, and can hide a weak instability.", "At 300 K its phonons are strongly damped. Heat then also shifts their frequencies, which is left out, and can change the value by a third or more.", "A separate calculation of its harmonic spectrum, by frozen waves, found no imaginary mode at its own wavevectors."]}, "run_times": {"this_property": ["Drawing of randomly displaced supercells: 1 s on 4 vCPUs (Intel Xeon).", "r²SCAN+rVV10 single point, 12 runs: from 3 s (30 atoms, 3×3×3 k-mesh) to 4 s (30 atoms, 4×4×4 k-mesh) on one H100 GPU, summing to 44 s.", "r²SCAN+rVV10 single point, 101 runs: from 23 s (18 atoms, 36 k-points) to 5.9 min (30 atoms, 4×4×4 k-mesh) on 4 vCPUs, summing to 2.0 h.", "r²SCAN+rVV10 single point, 47 runs: from 8 s (18 atoms, 24 k-points) to 58 s (30 atoms, 36 k-points) on 16 vCPUs, summing to 17 min.", "phono3py and FourPhonon, phonon Boltzmann transport with three-phonon scattering and randomly sampled four-phonon processes, after a fit of force constants to given forces (6 atoms, 1,734 three-phonon q-points): 3.8 min on 16 vCPUs (Intel Xeon).", "Together these used 14 vCPU-hours and 44 s of an H100."]}}